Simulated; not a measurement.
{"formula": "LaPdP", "space_group": "I4_1md", "property": "relaxed structure and formation energy", "method": {"name": "r²SCAN", "program": "dft", "known_error": "On compounds other than oxides and halides in our tests, it missed measured formation enthalpies by 0.06 eV per atom and volumes by 1.6% on average. Its competing phases and elements may have used any of our builds. Put on one zero, their energies agreed within 0.13 meV per atom in nine of ten, but about one magnetic run in fifty ended in another state."}, "notes": ["A learned potential took the relaxation's first steps, and DFT finished it. No distortion of lower symmetry was looked for, except any that an order of spins or orbitals brings, so the crystal may be unstable against one.", "The hull is built from a list of measured and predicted phases of these elements, in the same method. Most of those were relaxed by a learned potential and then loosely by DFT, which in a few left the potential's cell as it was.", "In our tests the cohesive energies of 22 transition metals missed by 0.4 eV per atom on average, and a compound carries its elements' errors in proportion.", "The states at the Fermi level are averaged over about 0.1 eV.", "The formation energy is relative to double hcp La, fcc Pd (ferromagnetic in r²SCAN, unlike the real metal; the moments lower that metal by about 10 meV per Pd atom) and black P (measured enthalpies usually start from red P or else from white P, which lies higher)."], "caution": "Some of these results are doubtful; see the notes after them.", "structure": {"cell": {"a": 4.156, "c": 14.784}, "sites": [["La", "4a", 0, 0, 0], ["Pd", "4a", 0, 0, 0.4156], ["P", "4a", 0, 0, 0.5821]], "relaxed_in": "r²SCAN", "before_relaxation": {"source": "a calculated one from the Alexandria database", "space_group": "I4_1md", "cell": {"a": 4.158, "c": 14.825}, "sites": [["La", "4a", 0, 0, 0], ["Pd", "4a", 0, 0, 0.4156], ["P", "4a", 0, 0, 0.5817]]}}, "values": {"formation_energy_eV_per_atom": -1.418, "energy_above_hull_meV_per_atom": 25, "cohesive_energy_eV_per_atom": 5.22, "band_gap_eV": 0.0, "states_at_fermi_level_per_eV_per_atom": 0.35, "unenhanced_sommerfeld_coefficient_mJ_per_K2_per_mol_of_atoms": 0.82, "density_g_per_cm3": 7.19, "volume_Å3_per_atom": 21.28, "magnetic_order": "none", "dimensions_of_bonding": 3, "is_polar": true, "nearest_neighbours_Å": {"Pd–P": 2.42, "La–P": 3.18}, "neighbours": {"La": "6 P (4 at 3.18 and 2 at 3.24 Å) and 6 Pd (4 at 3.19 and 2 at 3.21 Å) [LaP₆ trigonal prism]", "Pd": "3 P (2 at 2.42 and 1 at 2.46 Å) and 6 La (4 at 3.19 and 2 at 3.21 Å) [PdP₃ trigonal plane]", "P": "3 Pd (2 at 2.42 and 1 at 2.46 Å) and 6 La (4 at 3.18 and 2 at 3.24 Å)"}, "lowest_mixture_of_other_formulas": [{"formula": "LaP", "space_group": "Fm-3m", "share_of_atoms": 0.389, "formation_energy_eV_per_atom": -1.823, "structure_is_from": "the Materials Project"}, {"formula": "La2Pd4P3", "space_group": "I-4m2", "share_of_atoms": 0.375, "formation_energy_eV_per_atom": -1.188, "structure_is_by_analogy": true}, {"formula": "La4Pd12P", "space_group": "I4mm", "share_of_atoms": 0.236, "formation_energy_eV_per_atom": -0.875, "structure_is_by_analogy": true}], "energy_above_that_mixture_meV_per_atom": -57}, "notes_on_the_results": {"notes": ["Through its 6 P, La shares faces with 2 La, edges with 6 La and 6 Pd, and corners with 12 La (La–P–La 135°) and 6 Pd. Through its 3 P, Pd shares edges with 6 La, and corners with 6 La and 6 Pd (Pd–P–Pd 119 to 121°).", "The crystal lies 25 meV per atom above another structure of this formula, one from the Materials Project in space group P6_3/mmc. That structure has a formation energy of −1.442 eV per atom and 21.1 Å³ per atom, and is listed with 6 atoms in its primitive cell. On its own mesh of k-points, that structure's gap is zero in r²SCAN.", "No lower state came from starting with parallel spins."]}, "run_times": {"relaxation_and_ground_state": ["The learned potential PET-MAD, first guess at the structure, which DFT may not use (6 atoms): 21 s on 4 vCPUs (AMD EPYC).", "r²SCAN single point, 5 runs (6 atoms): from 9 s (64 k-points, spin-polarised) to 25 s (800 k-points) on 4 vCPUs (Intel Xeon), summing to 83 s.", "r²SCAN relaxation (6 atoms, 400 k-points, 5 steps): 27 s on 4 vCPUs (Intel Xeon).", "r²SCAN single point with band energies (6 atoms, 400 k-points, bands at 172 k-points): 35 s on 4 vCPUs (Intel Xeon).", "Together these used 11 vCPU-minutes."]}}